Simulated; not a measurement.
{"series": "H on the dangling bonds in a stack of Al₂O₃ on In-terminated InAs(001)", "what_changes": "the site", "about": "These values are gathered from the members' own records, and the series may have further members that aren't given here. A pair of members is compared in the methods that have both. The methods disagree on it if two put it in opposite orders, each by more than any stated margin, and it's otherwise too close to tell if one is within that margin. Signs are counted likewise. A percentage is null where the mean size is within the margin. Agreement between methods doesn't show that they're right.", "quantities": [{"quantity": "the binding energy against the free atoms or radicals, in eV, with the Fermi level at mid-gap in InAs", "methods_and_checks": ["Plane-wave PAW DFT, with waves that fade out about a cutoff of 510 eV and end at 561, the one k-point (¼, ¼, ¼) and 0.01 eV of Gaussian smearing. The meta-GGA r²SCAN and the screened hybrid HSE06 each relaxed all the atoms, at a fixed lattice. The learned potential PET-MAD proposed the forms. Each defect is in its lowest held charge, and a group such as OH is whole unless a note says otherwise. A layer's band edges are calculated apart, in the same functional on a k-mesh, and lined up by the potential at its inner atoms. They are the bulk material's, and lack a thin layer's confinement, though a monolayer's are those of the lone sheet. A crystal's have r²SCAN's shift from spin–orbit coupling, which nothing else has, and a glass's lie in the tails of its bands. Against 10 measured activation energies of H₂'s reaction with dangling bonds and of the H's loss, with zero-point terms, HSE06 was 0.35 eV off on average (16% of their size). That missed our marks, but beat predicting no change between like cases. The others' mean misses were: HISS 0.36 eV (17%), r²SCAN 0.39 eV (18%). At the Si and Ge of a channel, its barriers counted from H₂ in the gas were on average 0.33 eV too low (21%), and its energies to free an H atom 0.48 eV too high (18%). Some of the measured barriers count from H₂ dissolved in the oxide, which could move that first error by 0.1 eV (6%) either way. Those are all in Si, SiGe, SiC or SiO₂, and no other material's, passivant's or step's energy was checked. r²SCAN's anharmonic X–H stretches were on average 2.6% from 12 measured ones, some of them on free surfaces. That failed our check, as it did no better between like cases than predicting no change. Against 10 measured levels of dangling bonds at Si and SiC under SiO₂, HSE06 was 0.58 eV off on average (28% of the gap). That failed our check, as it did no better between like cases than predicting no change. On Si its +1/0 levels were on average 0.31 eV too low (28%), and its 0/−1 levels 0.13 eV too high (12%). On SiC those of a C adatom over a second-layer C, which may not be the measured centre, were 2.01 eV too high (62%). Against 46 measured levels of main-group defects in bulk crystals, placed in the middle of such stacks' channels, HSE06 gave a value for 43, and was 0.13 eV off on average (7% of the gap). That missed our marks, but beat predicting no change between like cases. Against 24 measured levels of transition metals placed likewise, HSE06 was 0.18 eV off on average (13% of the gap). That passed our check. Against 9 measured levels in insulators, which are less surely assigned, HSE06 gave a value for 7, and was 0.54 eV off on average (8% of the insulator's calculated gap), mostly too low. That missed our marks, but beat predicting no change between like cases. Against 36 measured valence offsets at insulators, HSE06 was 0.73 eV off on average (36% of their size), mostly too low. That missed our marks, but beat predicting no change between like cases. HSE06's isotropic hyperfine couplings were a median of 22% from 9 measured ones. That missed our marks, but beat predicting no change between like cases. For Al₂O₃ on In-terminated InAs(001), the HSE06 barrier for holes from InAs into amorphous Al₂O₃, as a mean over its interfaces, is 0.59 eV (22%) under the median of 2 laboratories' measurements. For Al₂O₃ on In-terminated InAs(001), the HSE06 barrier for electrons from the valence edge of InAs into amorphous Al₂O₃, as a mean over its interfaces, is 0.10 eV (3%) under the median of 2 laboratories' measurements. "], "members": [{"member": "a dangling bond on In, backed by two As and one O, at H112, 0.5 Å into the InAs from interface 2, the lower cation-terminated (001) face of InAs under Al₂O₃", "note": "At mid-gap HSE06 has the charge +1 when bare, and 0 with the passivant. Bare: In r²SCAN charge +1 lies 0.58 eV lower, by its relaxation alone, once the defect has moved to a site nearby, which isn't counted here.", "HSE06": 1.51, "HISS": 1.69, "r²SCAN": 1.66}, {"member": "a dangling bond on In, backed by two As and two O, at H100, 1.0 Å into the InAs from interface 1, the upper cation-terminated (001) face of InAs under Al₂O₃", "note": "At mid-gap HSE06 has the charge +1 when bare, and 0 with the passivant. At the valence edge and mid-gap the capped site is only metastable, as HSE06 puts it 1.40 and 1.16 eV over the bare defect and a separate proton. The energies given are the capped site's, and no form with the H as a proton beside the bare defect is counted."}]}, {"quantity": "the energy that passivation takes up, in eV, with atoms exchanged with their elements and the Fermi level at mid-gap in InAs", "methods_and_checks": ["Plane-wave PAW DFT, with waves that fade out about a cutoff of 510 eV and end at 561, the one k-point (¼, ¼, ¼) and 0.01 eV of Gaussian smearing. The meta-GGA r²SCAN and the screened hybrid HSE06 each relaxed all the atoms, at a fixed lattice. The learned potential PET-MAD proposed the forms. Each defect is in its lowest held charge, and a group such as OH is whole unless a note says otherwise. A layer's band edges are calculated apart, in the same functional on a k-mesh, and lined up by the potential at its inner atoms. They are the bulk material's, and lack a thin layer's confinement, though a monolayer's are those of the lone sheet. A crystal's have r²SCAN's shift from spin–orbit coupling, which nothing else has, and a glass's lie in the tails of its bands. Against 10 measured activation energies of H₂'s reaction with dangling bonds and of the H's loss, with zero-point terms, HSE06 was 0.35 eV off on average (16% of their size). That missed our marks, but beat predicting no change between like cases. The others' mean misses were: HISS 0.36 eV (17%), r²SCAN 0.39 eV (18%). At the Si and Ge of a channel, its barriers counted from H₂ in the gas were on average 0.33 eV too low (21%), and its energies to free an H atom 0.48 eV too high (18%). Some of the measured barriers count from H₂ dissolved in the oxide, which could move that first error by 0.1 eV (6%) either way. Those are all in Si, SiGe, SiC or SiO₂, and no other material's, passivant's or step's energy was checked. r²SCAN's anharmonic X–H stretches were on average 2.6% from 12 measured ones, some of them on free surfaces. That failed our check, as it did no better between like cases than predicting no change. Against 10 measured levels of dangling bonds at Si and SiC under SiO₂, HSE06 was 0.58 eV off on average (28% of the gap). That failed our check, as it did no better between like cases than predicting no change. On Si its +1/0 levels were on average 0.31 eV too low (28%), and its 0/−1 levels 0.13 eV too high (12%). On SiC those of a C adatom over a second-layer C, which may not be the measured centre, were 2.01 eV too high (62%). Against 46 measured levels of main-group defects in bulk crystals, placed in the middle of such stacks' channels, HSE06 gave a value for 43, and was 0.13 eV off on average (7% of the gap). That missed our marks, but beat predicting no change between like cases. Against 24 measured levels of transition metals placed likewise, HSE06 was 0.18 eV off on average (13% of the gap). That passed our check. Against 9 measured levels in insulators, which are less surely assigned, HSE06 gave a value for 7, and was 0.54 eV off on average (8% of the insulator's calculated gap), mostly too low. That missed our marks, but beat predicting no change between like cases. Against 36 measured valence offsets at insulators, HSE06 was 0.73 eV off on average (36% of their size), mostly too low. That missed our marks, but beat predicting no change between like cases. HSE06's isotropic hyperfine couplings were a median of 22% from 9 measured ones. That missed our marks, but beat predicting no change between like cases. For Al₂O₃ on In-terminated InAs(001), the HSE06 barrier for holes from InAs into amorphous Al₂O₃, as a mean over its interfaces, is 0.59 eV (22%) under the median of 2 laboratories' measurements. For Al₂O₃ on In-terminated InAs(001), the HSE06 barrier for electrons from the valence edge of InAs into amorphous Al₂O₃, as a mean over its interfaces, is 0.10 eV (3%) under the median of 2 laboratories' measurements. "], "members": [{"member": "a dangling bond on In, backed by two As and one O, at H112, 0.5 Å into the InAs from interface 2, the lower cation-terminated (001) face of InAs under Al₂O₃", "note": "At mid-gap HSE06 has the charge +1 when bare, and 0 with the passivant. Bare: In r²SCAN charge +1 lies 0.58 eV lower, by its relaxation alone, once the defect has moved to a site nearby, which isn't counted here.", "HSE06": 0.75, "HISS": 0.57, "r²SCAN": 0.68}, {"member": "a dangling bond on In, backed by two As and two O, at H100, 1.0 Å into the InAs from interface 1, the upper cation-terminated (001) face of InAs under Al₂O₃", "note": "At mid-gap HSE06 has the charge +1 when bare, and 0 with the passivant. At the valence edge and mid-gap the capped site is only metastable, as HSE06 puts it 1.40 and 1.16 eV over the bare defect and a separate proton. The energies given are the capped site's, and no form with the H as a proton beside the bare defect is counted.", "HSE06": 1.78, "HISS": 1.69}], "agreement": {"margin": 0.05, "all methods": {"on_each_member's_sign": {"agree": 2, "disagree": 0}, "on_each_pair's_order": {"agree": 1, "disagree": 0}}, "HISS against HSE06": {"on_each_member's_sign": {"agree": 2, "disagree": 0}, "on_each_pair's_order": {"agree": 1, "disagree": 0}, "mean_difference": -0.135, "mean_absolute_difference_as_percent_of_the_mean_size": 10.7, "mean_absolute_difference_in_changes_between_members_as_percent_of_their_mean_size": 8.7}}}]}